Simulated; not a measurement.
{"property": "core-level binding energies and their shifts (XPS)", "surface": "Si(111), with one H on each top Si atom", "species": "NF3 (nitrogen trifluoride), after a reaction on the surface. It is split into F2N (bonded to the surface's Si) and F (bonded to the surface's Si). Within the adsorbate 1 F–N bond opened. Within the slab 1 Si–Si bond opened and 1 Si–H bond formed.", "structure_from": "r²SCAN+rVV10 in our DFT code relaxed it, after a search with a learned potential. That search was for the whole adsorbate and met this product on the way, so other products may lie lower, and the barrier to it wasn't calculated. In that functional it lies at -2.42 eV from the clean slab and the free adsorbate.", "series": ["Core levels of the products of the adsorption of fluorinating gases on Si(111), with one H on each top Si atom, changing the gas", "Core levels of the products of the adsorption of the compounds MF3 on Si(111), with one H on each top Si atom, changing the central atom M", "Core levels of the products of the adsorption of NF3 on H-ended Si, changing the face", "Core levels of the products of the adsorption of NF3 on Si(111), changing how the surface is ended"], "slab": "The slab was cut from the bulk crystal, with 3 bilayers and an H-capped back. The lowest bilayer and its H are held. Here its cell has 54 Si, 18 H, N and 3 F in all, on 1.15 nm², which makes 0.87 of the added species per nm².", "definition": "A binding energy is the energy that takes one electron out of that atom's core shell, with the other electrons relaxed and the nuclei held, as in the main line of an X-ray photoelectron spectrum (XPS). It counts from the clean face's vacuum level, with the substrate's own lines held where they are on the clean face, as spectra are aligned in practice. A measured spectrum counts from the sample's Fermi level, and so lies several eV lower, so it's the distances between the lines here, the substrate's included, that compare with one. A shift is this line less the other, so that a positive one is a higher binding energy. Its initial-state part is the change in the depth of the shell's Kohn–Sham level without a hole, and its final-state part is the rest, which is negative where the hole is better screened. Satellites, multiplets and vibrations are left out.", "method": "Plane-wave PAW DFT in VASP 6.6.1, in r²SCAN, HSE06 and PBEsol, all on that one structure, with a cutoff of 450 eV, real-space projectors, Gaussian smearing of 0.05 eV, a shifted 2×2 mesh, and the Coulomb kernel cut off across the vacuum. The PAW files are Si_GW, H, N_GW and F. Each energy is the difference of two self-consistent total energies, with and without the hole (ΔSCF). The hole is spherical and has no spin, and the rest of the core is frozen. The runs have no spin. The electron leaves the slab. Our own classical correction turns the thin slab, with a hole in every cell, into a thick solid with one hole. It treats the hole as a charge in a layered dielectric (after Komsa and Pasquarello, Phys. Rev. Lett. 110, 095505, 2013), whose permittivity is the slab's own answer to a field in r²SCAN. With a hole the bands' fillings are held, with few or no empty bands, so VASP's warnings of too few bands and of their order are expected. The energy is minimised until a step gains under 3 meV, or for at most 16 steps (twice, if those still gain over 30), in PBEsol from the ground state's orbitals, and then in each other functional from the last one's. That aims at the state which grows out of the ground state, though where the hole pulls an empty level down, electrons can drift into it. HSE06 took one point of that mesh, plus r²SCAN's change from there to the whole mesh. Charges are Bader's, from critic2, and count the hole's own. They're only a rough guide to a shift, since a hole makes its atom's basin swell, and the border between two atoms of one element moves easily. So a species' gain of Bader electrons overstates what the hole draws from the slab, most of all where its atom is bonded to the surface. A bond here is a distance within about 0.4 Å of the sum of two covalent radii.", "scale": "The calculation gives only differences, so each functional is made to match one measured line of each element, which no shift depends on: F 1s at 694.31 eV in HF gas (as given by Beach, 1985); N 1s at 405.52 eV in NH3 gas (as given by Jana and Herbert, 2023); Si 2p3/2 at 107.1 eV in SiH4 gas (our estimate from the 107.3 eV that Ozaki et al., 2016 give for Si 2p, which we take for the doublet's centre).", "known_errors": "Our lab check was on bare and ended faces of Si, Ge, diamond and SiC, small organic molecules on Si and Ge, and bare III–V faces. r²SCAN missed 31 measured shifts between two lines of one element in one sample by 0.12 eV on average, or 25% of their mean size (HSE06 by 0.12 eV and PBEsol by 0.14 eV), and by 0.6 at most, and had the right sign in 24 of the 25 of 0.2 eV or more. It missed 6 distances between lines of unlike elements by 0.17 eV on average, or 0.06% (HSE06 by 0.16 eV and PBEsol by 0.24 eV), and by 0.3 at most. In a change of those from one species or surface to another it missed by 0.23 eV, or 25% of the changes' mean size. That met our own marks. On the molecules by which we chose the PAW files, r²SCAN's shifts differed on average from those of all-electron PySCF, whose whole core relaxes, by 0.03 eV for F (3%; 8 molecules; 0.01 eV in the final-state part alone), 0.04 eV for N (1%; 8 molecules; 0.02 eV in the final-state part alone) and 0.18 eV for Si (7%; 6 molecules; 0.11 eV in the final-state part alone). In tests on a few insulators and semiconductors, a line moved by 0.03 eV on average and 0.16 at most with the holes twice as far apart, at the same coverage (21 holes, in PBEsol); by 0.03 eV on average and 0.10 at most with a thicker slab (9 holes, in PBEsol); by 0.01 eV on average and 0.08 at most with a finer k-mesh (15 holes, in PBEsol); by 0.03 eV on average and 0.13 at most with a cutoff of 600 eV and exact projectors (9 holes, in r²SCAN). No shift of a surface species from a free molecule was checked against measurements, and such a one also has the error of the face's vacuum level. The lines are for this coverage, and include the field of the species in the other cells. In three PBEsol tests outside metals, a quarter of the coverage moved a line by 0.14 to 0.37 eV, or 14 to 27% of the species' change to the vacuum level. A line also depends on its structure: bonds 0.02 Å shorter moved one molecule's Hf 4f by 0.22 eV.", "substrate": {"about": "Its own lines are of a hole on one atom near the clean slab's middle, which is only 4 Å under its outermost atoms, moved by their initial-state shifts to the mean of that element's atoms there.", "binding_energy_eV": {"Si 2p3/2": {"r²SCAN": 103.99, "HSE06": 104.06, "PBEsol": 104.13}}, "electronic_permittivity_in_the_slab's_middle_in_r²SCAN": 10.7, "change_of_the_vacuum_level_from_the_clean_face's_in_r²SCAN_eV": 0.62}, "lines": [{"line": "F 1s", "atom": "F1", "which_is": "F, bonded to Si of the surface", "atoms_like_it_with_itself": 1, "bond_lengths_ang": {"surface Si": [1.61]}, "height_over_the_clean_face's_outermost_heavy_atom_ang": 1.5, "binding_energy_eV": {"r²SCAN": 690.42, "HSE06": 690.32, "PBEsol": 690.33}, "shifts": [{"from": "free NF3's F bonded to N", "eV": {"r²SCAN": -4.37, "HSE06": -4.53, "PBEsol": -4.44}, "initial-state_part_in_r²SCAN_eV": -2.34, "final-state_part_in_r²SCAN_eV": -2.03}], "in_r²SCAN": {"bader_charge_without_and_with_the_hole_e": [-0.85, -0.05], "species'_gain_of_bader_electrons_with_the_hole": 0.16, "correction_for_the_hole's_images_already_included_eV": 2.52}}, {"line": "N 1s", "atom": "N2", "which_is": "N in F2N, bonded to 2 F, and to Si of the surface", "atoms_like_it_with_itself": 1, "bond_lengths_ang": {"F": [1.42, 1.42], "surface Si": [1.86]}, "height_over_the_clean_face's_outermost_heavy_atom_ang": 1.8, "doubt": "Its energy was slow to settle, probably as electrons drifted into a level that the hole pulls down. So every functional's value may include some or all of that transfer, and a measured line may be split, or lie higher. ", "binding_energy_eV": {"r²SCAN": 406.5, "HSE06": 406.8, "PBEsol": 406.49}, "shifts": [{"from": "free NF3's N bonded to 3 F", "eV": {"r²SCAN": -7.71, "HSE06": -7.72, "PBEsol": -7.64}, "initial-state_part_in_r²SCAN_eV": -4.47, "final-state_part_in_r²SCAN_eV": -3.24}], "in_r²SCAN": {"bader_charge_without_and_with_the_hole_e": [-0.11, -0.1], "species'_gain_of_bader_electrons_with_the_hole": 0.4, "correction_for_the_hole's_images_already_included_eV": 2.58}}, {"line": "F 1s", "atom": "F3", "which_is": "F in F2N, bonded to N", "atoms_like_it_with_itself": 2, "bond_lengths_ang": {"N": [1.42]}, "height_over_the_clean_face's_outermost_heavy_atom_ang": 2.7, "doubt": "Its energy was slow to settle, probably as electrons drifted into a level that the hole pulls down. So every functional's value may include some or all of that transfer, and a measured line may be split, or lie higher. ", "binding_energy_eV": {"r²SCAN": 690.49, "HSE06": 690.5, "PBEsol": 690.51}, "shifts": [{"from": "free NF3's F bonded to N", "eV": {"r²SCAN": -4.3, "HSE06": -4.35, "PBEsol": -4.26}, "initial-state_part_in_r²SCAN_eV": -1.69, "final-state_part_in_r²SCAN_eV": -2.61}], "in_r²SCAN": {"bader_charge_without_and_with_the_hole_e": [-0.36, 0.16], "species'_gain_of_bader_electrons_with_the_hole": 0.33, "correction_for_the_hole's_images_already_included_eV": 2.69}}, {"line": "Si 2p3/2", "atom": "Si4", "which_is": "surface Si bonded to 2 Si, and to F and N of the species", "atoms_like_it_with_itself": 1, "bond_lengths_ang": {"Si": [2.36, 2.36], "species F": [1.61], "species N": [1.86]}, "height_over_the_clean_face's_outermost_heavy_atom_ang": 0.5, "binding_energy_eV": {"r²SCAN": 105.73, "HSE06": 105.84, "PBEsol": 105.66}, "shifts": [{"from": "the substrate's own line", "eV": {"r²SCAN": 1.74, "HSE06": 1.78, "PBEsol": 1.53}, "initial-state_part_in_r²SCAN_eV": 1.15, "final-state_part_in_r²SCAN_eV": 0.59}], "in_r²SCAN": {"bader_charge_without_and_with_the_hole_e": [1.35, 0.69], "correction_for_the_hole's_images_already_included_eV": 2.38}}, {"line": "Si 2p3/2", "atom": "Si5", "which_is": "surface Si bonded to H and 3 Si", "atoms_like_it_with_itself": 1, "bond_lengths_ang": {"H": [1.51], "Si": [2.31, 2.33, 2.33]}, "height_over_the_clean_face's_outermost_heavy_atom_ang": -0.9, "binding_energy_eV": {"r²SCAN": 104.14, "HSE06": 104.21, "PBEsol": 104.23}, "shifts": [{"from": "the substrate's own line", "eV": {"r²SCAN": 0.15, "HSE06": 0.15, "PBEsol": 0.1}, "initial-state_part_in_r²SCAN_eV": -0.03, "final-state_part_in_r²SCAN_eV": 0.18}], "in_r²SCAN": {"bader_charge_without_and_with_the_hole_e": [0.31, -0.87], "correction_for_the_hole's_images_already_included_eV": 2.27}}], "agreement_of_the_functionals": {"shifts_whose_sign_they_agree_on": 5, "shifts_whose_sign_they_disagree_on": 0, "their_mean_span": "0.13 eV, or 3% of the shifts' mean size"}, "clean_face's_top_atoms'_binding_energies_in_r²SCAN_eV": ["Si bonded to H and 3 Si, 0.0 Å deep: 104.18", "Si bonded to 4 Si, 0.8 Å deep: 104.00"], "structure": {"about": "In Å, with z along the outward normal. The atoms with lines are numbered, and the rest of the species and the slab's nearest atoms follow.", "cell_ang": [[11.531, 0.0, 0.0], [-5.766, 9.986, 0.0], [0.0, 0.0, 22.0]], "atoms": ["F1 0.00 0.00 0.00", "N2 2.22 -1.28 0.39", "F3 2.47 -0.15 1.21", "Si4 1.12 -0.65 -0.96", "Si5 -1.34 0.77 -2.39", "F 1.36 -2.06 1.21", "H -0.03 0.02 -2.30", "Si -1.30 0.75 -4.69", "Si -1.19 2.91 -1.47", "Si -3.11 -0.43 -1.47", "Si 2.70 0.69 -2.10", "Si 0.75 -2.68 -2.10", "H 2.74 -3.94 0.06", "H 4.78 -0.40 0.06", "H -1.23 2.84 0.02", "H -3.07 -0.35 0.02", "Si 2.69 -3.82 -1.42", "Si 4.66 -0.42 -1.42", "H 2.65 2.98 0.09", "H -1.26 -3.78 0.09"]}, "run_times": ["the ground state of a slab in VASP, in PBEsol and then r²SCAN, with its answer to a field (76 atoms): 611 s on 16 vCPUs (AMD EPYC).", "the ground state of a slab in VASP, in PBEsol and then r²SCAN and then HSE06 (76 atoms): 555 s on 16 vCPUs (AMD EPYC).", "a core hole of a slab in VASP, in PBEsol and then r²SCAN, 5 runs (76 atoms): 169 to 321 s each on 16 vCPUs (AMD EPYC, Intel Xeon).", "a core hole of a slab in VASP, in PBEsol and then r²SCAN and then HSE06, 5 runs (76 atoms): 289 to 619 s each on 16 vCPUs (AMD EPYC, Intel Xeon)."]}